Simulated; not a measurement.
{"formula": "Sr2Rh2Ir", "space_group": "Immm", "property": "plasma frequency and Fermi velocity", "method": {"name": "r²SCAN", "program": "The DFT code and BoltzTraP2 26.3.1", "known_error": "In our tests on 28 metals, its plasma frequencies missed the measured ones by 13% in the median and were mostly too high, most of all in the magnets Fe and FeSn, at 1.7 and 2.6 times the measured."}, "notes": ["BoltzTraP2 interpolated the bands from 416 irreducible k-points. The sums over the Fermi surface are at 300 K, without spin–orbit coupling. The plasma frequency is Drude's, unscreened. All electrons are taken to have one mean free path λ, which isn't calculated. Correlations that make electrons heavier are left out.", "These are the figures of the magnetic order that is given, and can change much with that order.", "The remaining notes are on the crystal's structure and ground state.", "The magnetic orders were compared without spin–orbit coupling, which is strong on Rh, and can change which is lowest.", "r²SCAN can give a metal moments that are too large, or that the real one lacks, and can choose the wrong order."], "caution": "The crystal's structure or ground state is in some doubt; see the notes after the results.", "values": {"plasma_frequency_eV": 4.14, "rms_fermi_velocity_1e5_m_per_s": 5.28, "resistivity_times_mean_free_path_1e-16_ohm_m2": 17.1, "lowest_plasma_frequency_eV": 1.07, "highest_plasma_frequency_eV": 5.7, "resistivity_times_mean_free_path_along_best_axis_1e-16_ohm_m2": 9.26, "resistivity_times_mean_free_path_along_worst_axis_1e-16_ohm_m2": 224}, "structure": {"cell": {"a": 4.506, "b": 5.189, "c": 9.582}, "sites": [["Sr", "4i", 0, 0, 0.3039], ["Rh", "4g", 0, 0.2569, 0], ["Ir", "2b", 0, 0.5, 0.5]], "relaxed_in": "r²SCAN", "starting_structure": "a calculated one from the Alexandria database"}, "ground_state": {"method": "r²SCAN", "program": "dft", "energy_above_hull_meV_per_atom": 37, "magnetic_order": "antiferromagnetic", "kind_of_order_is_decided_in_this_method": false}, "notes_on_the_results": {"notes": ["The plasma frequency is 5.70 eV along b, 4.22 along a and 1.07 along c, with a root mean square of 4.14. On their own k-mesh, these sums have 0.53 states per eV and atom at the Fermi level.", "The resistivity times λ is 9.26 × 10⁻¹⁶ Ω m² along b, 15.8 along a and 224 along c, with a harmonic mean of 17.1.", "The remaining notes are on the crystal's structure and ground state.", "The magnetic order is undecided, since the lowest states are too close to rank with confidence."]}, "run_times": {"this_property": ["r²SCAN single point with band energies, 5 runs (10 atoms, 392 k-points, spin-polarised): from 26 s to 48 s (both of those: bands at 320 k-points) on 16 vCPUs (Intel Xeon), summing to 3.3 min.", "BoltzTraP2, band interpolation and Boltzmann transport, 3 runs (10 atoms, 18 bands): from 6 s (72 irreducible k-points) to 9 s (416 irreducible k-points) on 4 vCPUs (Intel Xeon), summing to 22 s.", "Together these used 55 vCPU-minutes."]}}